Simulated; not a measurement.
{"formula": "SiC", "space_group": "P6_3mc", "property": "point defect", "of": {"defect": "interstitial Ta"}, "method": {"name": "r²SCAN supercell at one k-point, searched from several starting structures in PBEsol, corrected for its size, and set against HSE06's band edges, with the energies of the states that are stable or nearly so from a larger supercell of 184 atoms", "program": "VASP 6.6.1, with our DFT code for the band edges and the permittivity, and pydefect 0.10.1 for the correction", "known_error": "Twenty-nine levels of Ti to Cu, nearly all in tetrahedral semiconductors, were 0.2 eV from measured ones on average, but both in gaps of over 3.5 eV were 0.8 too high; formation energies were 0.5 eV off for Schottky and Frenkel pairs, nearly all in halides, and a like calculation of neutral oxygen vacancies was 0.8 eV off; those tests had no larger supercell and no 4d or 5d guest."}, "notes": ["Charges from +5 to −1 were calculated, in a supercell of 96 atoms whose images lie 10.1 Å apart. There, at one mean-value k-point, away from Γ, VASP relaxed 37 defect structures with PBEsol, and then, with r²SCAN, the best at each charge that the defect held. A relaxation stops, often at its first step in the second functional, once it is predicted to gain under 4 meV more in the first or 8 meV in the second, and that gain is counted. One that runs out of steps may have up to 50 meV left. The size correction (after Kumagai and Oba) uses a static permittivity of 9.8 to 10.4 by axis.", "Spin–orbit coupling is left out, though it is strong in the 5d shell of Ta, so any level or spin that involves that shell is less sure.", "The remaining notes are on the crystal's structure and ground state.", "A crystal with this formula and space group has been made, but this one began from another, predicted structure, and needn't have the same arrangement of atoms.", "The gap in r²SCAN is typically 20 to 30% too narrow, by our tests."], "values": {"host_band_gap_eV": 3.14, "stable_charges": [5, 4, 3, 2, 1, 0, -1], "transition_levels": [{"charges": "+5/+4", "above_valence_band_eV": 0.04, "below_conduction_band_eV": 3.1}, {"charges": "+4/+3", "above_valence_band_eV": 0.37, "below_conduction_band_eV": 2.77}, {"charges": "+3/+2", "above_valence_band_eV": 1.15, "below_conduction_band_eV": 1.99}, {"charges": "+2/+1", "above_valence_band_eV": 1.75, "below_conduction_band_eV": 1.39}, {"charges": "+1/0", "above_valence_band_eV": 2.49, "below_conduction_band_eV": 0.65}, {"charges": "0/-1", "above_valence_band_eV": 2.83, "below_conduction_band_eV": 0.31}], "formation_energy_with_fermi_level_at_valence_band_top_eV": {"+5": 5.91, "+4": 5.95, "+3": 6.32, "+2": 7.47, "+1": 9.22, "0": 11.71, "-1": 14.54}, "formation_energy_with_fermi_level_in_mid_gap_eV": 10.61, "growth_for_these_energies": {"favours_the_defect": "most", "chemical_potentials_from_elements_at_0_K_eV": {"Ta": -0.98}, "in_equilibrium_with": ["solid Ta₆C₅ (structure by analogy)", "solid TaSi₂ from the Materials Project"]}, "unpaired_electrons": {"+5": 0, "+4": 1, "+3": 0, "+2": 1, "+1": null, "0": 1, "-1": 0}, "capture_of_a_carrier": {"charge_before": 1, "captures": "hole", "zero_phonon_line_eV": 1.75, "relaxation_energy_eV": 0.33, "mean_phonon_energy_meV": 90, "huang_rhys_factor": 3.6, "classical_barrier_to_nonradiative_capture_eV": 1.56, "emission_peak_if_radiative_eV": 1.43, "emission_width_at_300_K_eV": 0.42}}, "structure": {"cell": {"a": 3.078, "c": 10.076}, "sites": [["Si", "2a", 0, 0, 0], ["Si", "2b", "1/3", "2/3", 0.2501], ["C", "2a", 0, 0, 0.1874], ["C", "2b", "1/3", "2/3", 0.4381]], "relaxed_in": "r²SCAN", "starting_structure": "a calculated one from the Alexandria database"}, "ground_state": {"method": "r²SCAN", "program": "our DFT code", "energy_above_hull_meV_per_atom": 0, "magnetic_order": "none"}, "notes_on_the_results": {"notes": ["Aligned by the mean electrostatic potential, HSE06's valence-band top lies 0.49 eV below r²SCAN's, and its conduction-band bottom 0.04 eV above r²SCAN's, whose gap is 2.61 eV with the supercell's settings. Unless it is said below, a deep level stays put while those edges move, so its depth changes by that edge's shift.", "With r²SCAN, VASP also relaxed the states that are stable or nearly so in a larger supercell, of 184 atoms whose images lie 13.0 Å apart, and corrected them likewise. That changed their energies by −0.20 eV at +5, −0.11 eV at +4, −0.09 eV at +3, −0.07 eV at +2, −0.08 eV at +1, −0.03 eV at 0 and −0.08 eV at −1. The results include those changes, while the structures, the relaxation that follows a capture and any other state's energy are the first cell's. Counting from the valence-band top, the first cell alone gave (+4/+3) at 0.35 eV; (+3/+2) at 1.13 eV; (+2/+1) at 1.76 eV; (+1/0) at 2.44 eV; (0/−1) at 2.88 eV.", "At a charge of +3, it has 5 C at 1.93 to 2.33 Å and 1 Si at 2.28 Å. At a charge of +2, with one unpaired electron and 60% of the atoms' spin on one Ta, it has 5 C at 2.04 to 2.36 Å and 3 Si at 2.27 to 2.33 Å. At a charge of +4, with one unpaired electron and 58% of the atoms' spin on one Ta, it has 5 C at 1.96 to 2.37 Å and 1 Si at 2.32 Å. At a charge of +1, it has 6 C at 2.12 to 2.47 Å and 5 Si at 2.27 to 2.48 Å. At a charge of +5, it has 5 C at 2.01 to 2.45 Å and 3 Si at 2.40 Å.", "From its element at 0 K, whatever else that would form, it costs 0.98 eV less.", "At a charge of +1 the defect can capture a hole from the valence-band top, which frees 1.75 eV. The atoms then move, by 1.1 amu^½ Å in mass-weighted distance, and give 0.33 eV to phonons, so the emission peaks at 1.43 eV. Of that relaxation, 0.10 eV is the correction for the cell's size, mostly for the ions' polarisation beyond it. The motion and its forces are only those within the cell. By the forces that set off that motion, the phonons' mean energy is 90 meV, and so the Huang–Rhys factor is 3.6. That makes the band 0.40 eV wide at half its height in the cold, and 0.42 eV at 300 K. The two states' parabolas cross 1.6 eV up, which is the classical barrier to capture without light. Any error in HSE06's gap passes into these energies. Stiff modes rule the phonons' mean energy, so the Huang–Rhys factor is a lower bound. This isn't the light of a transition within Ta's own d or f shells, which wasn't calculated. In our tests in GaN, this method's emission peaks were 0.15 to 0.9 eV too low.", "Where Ta has a partly filled d or f shell, its levels are less sure, since r²SCAN misplaces such a shell. The spin isn't settled, since in the first supercell, with two unpaired electrons the charge of +1 lies only about 0.14 eV higher than with none. That near the valence-band top, and at so high a charge, (+5/+4) may not lie in the gap at all, given the error of the correction for the cell's size. At a charge of +5 the correction for the cell's size is 5.5 eV. It takes the charge as a point, and hasn't been tested here at so high a charge, so what rests on that state is less sure than usual.", "The size correction reaches 5.5 eV in the first supercell, so the energy at a charge of +5, +4 and +3 is less sure. The level (+5/+4) lies inside r²SCAN's own valence band, and would leave the gap if it moved with that edge to HSE06's. The level (+4/+3) lies inside r²SCAN's own valence band, and would leave the gap if it moved with that edge to HSE06's. Its structure at a charge of 0 and −1 isn't described here, and may differ by bonds that are broken or made. Each charge's spin was chosen at a k-point that splits degenerate levels, and in PBEsol unless another came close there, so a higher one may be the true one. Only its likeliest places were calculated, so a lower one may have been missed. Only the nearest neighbours are listed, so longer bonds may be left out. HSE06 often makes so wide a gap too narrow, by a few tenths of an eV or, in the widest, by over 2 eV, so levels may lie further from one edge or both than is given, and one just inside the true gap may be missed. The edges' error also passes into the formation energies of charged states, and of those with a shallow or localised carrier.", "The functionals r²SCAN, HSE06 and DD-RSH-CAM agree that this defect can turn positive (a donor level) or negative (an acceptor level), but not on its charges: in r²SCAN and DD-RSH-CAM it is stable at a charge of +5, +4, +3, +2, +1, 0 and −1; in HSE06 at +4, +3, +2, +1, 0 and −1. A level counts here however deep it is, and needn't dope the crystal. Of the levels that can be compared, (+1/0) differs most: r²SCAN, HSE06 and DD-RSH-CAM put it 79%, 76% and 74% of the way up their gaps, and differ by 5% of the gap. These results aren't independent: each hybrid starts from r²SCAN's structures and spins and tries no other charge, and r²SCAN takes HSE06's band edges.", "Across a series of dopants between the atoms in this crystal, r²SCAN, HSE06 and DD-RSH-CAM mostly agree on the trend of the levels that all three give as values. Among 19 dopants, 210 pairs of those levels have the same charges and lie at least 5% of the gap apart in some functional, and all three put 181 of these pairs in the same order. That leaves out any level that one of them doesn't settle, on which they may agree less. On whether a dopant can turn positive, negative, both or neither anywhere in the gap, they agree for 19 of the 19 whose stable charges all three give."]}, "run_times": {"this_property": ["Our DFT code, r²SCAN single point (8 atoms, 192 k-points): 10 s on 4 vCPUs (Intel Xeon).", "Our DFT code, HSE06 single point with band energies (8 atoms, 192 k-points, bands at 2 k-points): 10 s on 16 vCPUs (Intel Xeon).", "Our DFT code, r²SCAN single point with band energies (8 atoms, 300 k-points, bands at 4 k-points): 7 s on 4 vCPUs (Intel Xeon).", "Our DFT code, r²SCAN DFPT Γ-point phonons, permittivity and Born charges with their ground state (8 atoms, 192 k-points, further k-points of its own for the field's response): 13 s on 16 vCPUs (Intel Xeon).", "pydefect, finite-size charge corrections, 49 runs: 1 to 4 s each on 4 vCPUs (AMD EPYC), summing to 2.0 min.", "Its runs, timed or not, include those on the perfect crystal, and any on an element, but not those behind its hull of competing phases."]}}